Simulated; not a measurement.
{"material": "amorphous Si₅₈Al₃₀Zr₁₂ oxynitride with 35% N", "nominal_atomic_percent": {"Al": 11.65, "N": 21.4, "O": 39.75, "Si": 22.53, "Zr": 4.66}, "how_its_cells_were_made": "The learned potential PET-MAD-S 1.6 cooled 6 melts of about 102 atoms (starting temperature 3600 to 4300 K) at 80 to 94 K/ps, with its pressure corrected to DFT's, to 45% of their starting temperature, and then to 300 K in a few ps. VASP, in r²SCAN+rVV10 without spin, then relaxed each glass's atoms and volume at 0 K. Springs kept the hot anions from pairing. So fast a quench leaves more disorder than a real glass has, and the composition may really crystallise or unmix.", "cell": "Number 6 of 6. One cell's values scatter about the glass's.", "atoms_in_the_cell": {"Al": 12, "N": 22, "O": 41, "Si": 23, "Zr": 5}, "structure": {"method": "A learned potential's quench, last relaxed in r²SCAN+rVV10 by our DFT code.", "cubic_cell_side_angstrom": 10.792, "positions_angstrom": {"Al": [[5.36, 8.07, 9.2], [10.02, 7.98, 4.34], [2.35, 9.13, 8.98], [0.45, 5.74, 0.87], [7.77, 6.34, 4.26], [5.6, 0.58, 2.49], [8.92, 2.89, 6.37], [4.96, 10.54, 7.23], [0.51, 0.09, 3.12], [7.5, 9.08, 0.43], [6.73, 6.03, 10.34], [3.94, 2.9, 4.42]], "N": [[9.86, 0.87, 2.24], [7.27, 0.08, 3.4], [0.88, 0.91, 4.71], [6.23, 7.74, 0.23], [9.54, 6.19, 4.53], [7.55, 8.18, 4.44], [2.41, 2.76, 3.33], [8.95, 1.18, 5.72], [4.07, 1.06, 10.18], [5.98, 9.92, 5.74], [1.34, 5.6, 5.49], [2.62, 3.04, 5.85], [9.76, 4.46, 6.72], [6.98, 4.5, 0.49], [6.22, 10.47, 0.63], [9.89, 9.84, 4.09], [5.85, 4.06, 7.63], [0.94, 7.73, 3.54], [6.31, 2.03, 9.66], [7.31, 3.27, 5.59], [8.43, 2.22, 0.33], [3.69, 5.59, 7.05]], "O": [[10.71, 10.2, 6.8], [2.34, 7.8, 7.87], [1.02, 9.79, 1.79], [1.78, 10.55, 10.08], [3.82, 8.68, 9.95], [1.46, 4.44, 7.87], [5.25, 6.15, 9.26], [1.59, 5.08, 2.0], [8.84, 8.55, 7.26], [3.2, 10.67, 7.97], [9.74, 0.49, 9.67], [7.0, 7.82, 8.46], [5.17, 1.61, 4.02], [3.07, 7.68, 5.38], [0.48, 9.05, 8.86], [10.2, 7.07, 8.25], [7.33, 5.78, 2.72], [8.84, 8.66, 10.01], [3.88, 0.51, 1.91], [5.57, 2.26, 1.35], [1.87, 2.23, 9.12], [8.8, 9.37, 1.59], [6.71, 6.01, 5.76], [4.93, 4.27, 4.87], [0.65, 7.54, 0.75], [8.68, 3.49, 2.51], [0.31, 2.94, 1.39], [5.76, 1.39, 7.1], [3.63, 4.13, 9.34], [1.08, 4.89, 10.18], [3.04, 8.01, 1.83], [8.31, 6.04, 9.35], [2.87, 2.98, 0.81], [4.84, 8.1, 7.35], [10.14, 3.16, 9.33], [5.76, 10.14, 8.78], [0.03, 3.49, 4.59], [9.52, 5.51, 1.06], [0.35, 7.98, 5.93], [8.18, 2.35, 8.1], [5.28, 9.38, 3.04]], "Si": [[9.1, 1.98, 9.56], [8.19, 4.86, 1.73], [2.03, 3.85, 9.32], [1.4, 2.53, 4.7], [5.66, 0.45, 10.02], [4.6, 4.96, 8.35], [2.69, 0.86, 9.27], [8.63, 7.58, 8.76], [10.49, 5.0, 5.25], [3.48, 7.28, 6.9], [1.76, 3.49, 1.97], [8.83, 10.46, 2.84], [6.48, 2.53, 8.07], [6.15, 4.43, 5.9], [9.57, 2.41, 1.65], [1.46, 8.19, 2.04], [6.49, 9.45, 4.12], [10.28, 0.19, 5.45], [2.36, 4.6, 6.45], [6.82, 2.85, 0.3], [1.56, 7.2, 4.99], [10.57, 8.65, 7.36], [3.96, 1.78, 0.91]], "Zr": [[4.65, 8.84, 1.12], [10.58, 9.81, 10.66], [10.19, 4.99, 8.56], [6.87, 8.12, 6.43], [6.93, 1.31, 5.22]]}}, "density": {"method": "The volume that VASP's r²SCAN+rVV10 gave after the learned potential's quench.", "known_error": "It was 4% from the measured density (root mean square) in 45 oxide glasses and dense films.", "g_per_cm3": 3.16}, "thermal_conductivity": {"method": "Calculated by the harmonic theory of Allen and Feldman, in r²SCAN+rVV10 without spin, by our plane-wave PAW DFT code. That relaxed the cell's atoms again at its volume, to 0.003 eV/Å, and found its force constants by perturbation theory, at 500 eV and Γ. They were interpolated to 4×4×4 wavevectors, with the long-ranged forces of the Born charges. A mode's diffusivity sums its couplings to the others by the heat flux, and we gave that sum's delta function a Gaussian's standard deviation of 1.5 meV, which is four spacings of the lower half of the modes. The modes have Bose–Einstein statistics, and the structure is frozen at every temperature. Anharmonicity, the long free paths of sound waves, any electrons' heat and a film's interfaces are left out.", "known_error": "It usually reads low, and it failed its check on films. For about 55 bulk oxide glasses at room temperature, it gave a median 0.8 of the measured value, and 0.65 to 1.1 for eight in ten. About a quarter of those were measured as diffusivities, which we multiplied by our own heat capacities. For 19 oxide and nitride films the median was 0.8 too, but that range was 0.5 to 1.6, and it predicted the changes between one laboratory's films no better than assuming none. In–Zn and In–Ga–Zn oxides read 0.45 to 0.75, and no oxide of Hf or Zr could be checked. Other temperatures are nearly unchecked, and the cold values can be much lower still, as Si₃N₄'s was at 100 K.", "at_300_k_w_per_m_k": 1.05, "along_x_y_and_z_at_300_k_w_per_m_k": [1.06, 1.14, 0.954], "by_temperature_w_per_m_k": {"100 K": 0.433, "150 K": 0.658, "200 K": 0.828, "250 K": 0.956, "300 K": 1.05, "400 K": 1.18, "500 K": 1.26, "600 K": 1.31}}, "dielectric_response": {"method": "Perturbation theory in r²SCAN+rVV10 by our DFT code, on a shifted 2×2×2 mesh, with the ions' part from the harmonic modes at Γ. One soft mode can dominate that part in a cell.", "known_error": "These weren't themselves checked against measurements. In 356 oxide cells both constants were a median 2% above those of a method in VASP, whose static constant erred by about 25% against measured oxides. That one was 1.6 to 1.8 times too high for five of nine films with much La or Zr, and only 0.4 to 0.6 of the four highest measured constants, those of Nb₂O₅, SrTa₂O₆, LaLuO₃ and a bismuth borate.", "electronic_dielectric_constant": 3.29, "static_dielectric_constant": 8.47, "mean_born_charges_e": {"Al": 2.77, "N": -2.3, "O": -1.98, "Si": 3.29, "Zr": 4.55}}, "run_times": ["r²SCAN+rVV10 relaxation, perturbation theory with a field and Allen–Feldman sums in our DFT code (103 atoms): 595 s on 16 vCPUs (Intel Xeon)."]}